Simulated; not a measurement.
{"formula": "ScZr5In3", "space_group": "P6_3/mcm", "property": "Bader charges", "method": {"name": "r²SCAN, with Bader's analysis of the density", "program": "our DFT code", "known_error": "In our tests on over 100 crystals, our DFT code's and VASP's mean charges of an element differed by 0.01 e in the median, and by about 0.3 e at most, in perchlorates, where our DFT code's match a calculation with all the electrons."}, "notes": ["Sites are numbered by element in the order of the structure's list, and are given only where an element's atoms differ by 0.05 e or more.", "A Bader charge is not an oxidation state: in a salt it's usually smaller, and in an alloy it also counts how the atoms share the space.", "Our own script averages the atoms' charges, and gives any maximum of the density on a bond between two like atoms of a non-metal or metalloid to those atoms.", "Electrons between the atoms, as in an electride, count as an atom's unless the density has a maximum there.", "The remaining notes are on the crystal's structure and ground state.", "r²SCAN can give a metal moments that are too large, or that the real one lacks, and can choose the wrong order."], "structure": {"cell": {"a": 8.773, "c": 6.075}, "sites": [["Sc", "2b", 0, 0, 0], ["Zr", "4d", "1/3", "2/3", 0], ["Zr", "6g", 0.337, 0, 0.25], ["In", "6g", 0.6689, 0, 0.25]], "relaxed_in": "r²SCAN", "starting_structure": "a calculated one from the Alexandria database"}, "values": {"mean_charges_e": {"Sc": 1.18, "Zr": 0.73, "In": -1.61}, "charges_of_unlike_sites_e": {"Zr1": 0.61, "Zr2": 0.81}, "mean_basin_volumes_Å3": {"Sc": 14.2, "Zr": 19.7, "In": 29.9}}, "ground_state": {"method": "r²SCAN", "program": "our DFT code", "energy_above_hull_meV_per_atom": 25, "magnetic_order": "ferromagnetic"}, "run_times": {"this_property": ["Our DFT code, r²SCAN single point with Bader charges (18 atoms, 288 k-points, spin-polarised): 58 s on 16 vCPUs (AMD EPYC)."]}}